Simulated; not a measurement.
{"formula": "Gd2W2O7", "space_group": "I4_1/a", "property": "magnetic ground state among collinear orders", "method": {"name": "r²SCAN+U (U = 3 eV on W)", "program": "dft", "known_error": "On oxides and halides with a U in our tests, it told rightly whether a magnet has a net moment or is an antiferromagnet in 158 of 184, missed measured ordered moments by 0.3 μB on average, and gave an order to 10 of 11 that really have none. Its competing phases and elements may have used any of our builds. Put on one zero, their energies agreed within 0.13 meV per atom in nine of ten, but about one magnetic run in fifty ended in another state."}, "notes": ["The moments are spins alone, and a site's is that within a sphere whose radius is about 0.4 of its atom's shortest bond. That holds only a third to three quarters of a 4d or 5d ion's spin.", "The values with spin–orbit coupling rest on a further run, with no atom moved and the spins started along c. All the others leave it out.", "The gap in r²SCAN+U may be too narrow, but a U on Mo or W can also open a gap in a crystal that is really a metal.", "The magnetic orders were compared without spin–orbit coupling, which is strong on W, and can change which is lowest.", "With a U, an order of the d orbitals can distort a crystal far more than it really does."], "caution": "Some of these results are doubtful; see the notes after them.", "values": {"magnetic_order": "ferromagnetic", "kind_of_order_is_decided_in_this_method": false, "net_moment_μB_per_formula_unit": 18.0, "magnetisation_T": 1.49, "site_moments_μB": {"Gd": 6.85, "W": 0.97}, "with_spin_orbit": {"sizes_of_spin_moments_μB": {"Gd": 6.83, "W": 0.95}, "net_spin_moment_μB_per_formula_unit": 17.87}, "without_it_on_the_same_k_points": {"sizes_of_spin_moments_μB": {"Gd": 6.85, "W": 0.97}, "net_spin_moment_μB_per_formula_unit": 18.0}, "list_of_orders": [{"order": "parallel spins", "energy_meV_per_magnetic_atom": 0}, {"order": "spins opposed in none of the W–W pairs at 3.68 Å, half of the Gd–Gd pairs at 3.68 Å and 1/4 of the Gd–W pairs at 3.68 Å", "energy_meV_per_magnetic_atom": 0.2}, {"order": "spins opposed in none of the W–W pairs at 3.68 Å, 2/3 of the Gd–Gd pairs at 3.68 Å and half of the Gd–W pairs at 3.68 Å", "energy_meV_per_magnetic_atom": 0.9}, {"order": "Gd opposed to W (spins opposed in none of the W–W pairs at 3.68 Å, none of the Gd–Gd pairs at 3.68 Å and all of the Gd–W pairs at 3.68 Å)", "energy_meV_per_magnetic_atom": 4.5}]}, "structure": {"origin_choice": 2, "cell": {"a": 7.36, "c": 10.382}, "sites": [["Gd", "8c", 0, 0, 0], ["W", "8d", 0, 0, 0.5], ["O", "4a", 0, 0.25, 0.125], ["O", "8e", 0, 0.25, 0.4142], ["O", "16f", 0.209, 0.0348, 0.6332]], "relaxed_in": "r²SCAN+U (U = 3 eV on W)", "starting_structure": "a guess, made by putting other elements into another crystal's structure, and relaxing or resizing it with learned potentials"}, "ground_state": {"method": "r²SCAN+U", "program": "dft", "energy_above_hull_meV_per_atom": 39}, "notes_on_the_results": {"notes": ["By their coarse meshes of k-points, the list's energies can be several meV off.", "The crystal's relaxation began in space group Fd-3m with 22 atoms in the primitive cell, and didn't keep that symmetry.", "The lowest calculated mixture of competing phases rests on the fitted energy of W, with which that metal's compounds are usually off by 0.1 eV for each of its atoms, and seldom by over 0.3. Alloys and other metal-rich compounds of W are left out in r²SCAN+U, and one of them might lower the mixture.", "The magnetic order is undecided, since the lowest states are too close to rank with confidence. One of them has a net moment of 11.0 μB per formula unit, and the values are for another.", "This is the lowest state found from 43 collinear starts. The list's distances and energies, per Gd or W atom, are from rougher runs with fewer k-points, on the structure relaxed from parallel spins. With the two compared states relaxed and with the full k-points, the best other state lies 0.1 meV per Gd or W atom higher. The list leaves out further states, from +2.4 up.", "The electrons with a U may settle in several states, and this is the lowest that a search found in this cell. The orbitals with a U have less symmetry than the starting structure, and the atoms were free to follow. A run that starts from free atoms' orbitals, with high parallel spins, ends instead in a metal. That lies 30 meV per atom above the lowest state that a search of the orbitals finds, with both on a starting guess that a learned potential had relaxed and DFT hadn't."]}}